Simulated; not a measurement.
{"formula": "NiAlCrO4", "space_group": "P4_122", "property": "electronic permittivity and Born charges", "method": {"name": "HSE06 perturbation theory, with the ions held, on the structure from r²SCAN+U (U = 2.4 eV on Ni and 1 eV on Cr), in its magnetic order and averaged over that order's domains", "program": "dft", "known_error": "In our tests of HSE06 on 15 magnetic insulators, beside four in which it gave no value or didn't finish, the electronic permittivity was typically 6% from the measured one, and no crystal's mean error was much over 10%, except in two compounds of Eu, whose values were 20 and 51% too high."}, "notes": ["The indices and the reflectance, at normal incidence, hold well below the gap and above the vibrations, and the polarisability is by Clausius and Mossotti's relation. A single permittivity is a mean over directions, and the single index and the reflectance follow from the mean electronic permittivity. The principal indices are listed lowest first, and the birefringence is their spread.", "Tensors have x along a and y in the plane of a and b, and a Born tensor is that of the atom at its site's listed position, with a row for each direction of the field. An element's sites are numbered in the structure's order.", "The structure's stability wasn't tested in HSE06.", "The remaining notes are on the crystal's structure and ground state.", "In our tests on oxides, the gap in r²SCAN with a U missed measured ones by 0.5 eV on average, and was about as often too wide as too narrow.", "r²SCAN+U can choose the wrong magnetic order, or give one to a crystal that really has none."], "caution": "The crystal's structure or ground state is in some doubt; see the notes after the results.", "values": {"electronic_permittivity": 3.98, "refractive_index": 1.99, "principal_refractive_indices": [1.993, 1.996, 1.996], "birefringence": 0.003, "reflectance_below_the_gap": 0.11, "electronic_polarisability_Å3_per_formula_unit": 8.1, "electronic_permittivity_tensor": [[3.98, 0, 0], [0, 3.98, 0], [0, 0, 3.97]], "born_charges_e": [{"site": "Ni", "mean": 1.93, "tensor": [[2.11, 0, -0.18], [0, 1.72, 0], [-0.15, 0, 1.96]]}, {"site": "Al", "mean": 3.14, "tensor": [[3.14, -0.03, 0.15], [-0.03, 3.14, -0.15], [-0.06, 0.06, 3.12]]}, {"site": "Cr", "mean": 3.04, "tensor": [[3.16, 0, 0.34], [0, 2.98, 0], [0.38, 0, 2.99]]}, {"site": "O1", "mean": -2.02, "tensor": [[-2.31, -0.25, -0.26], [-0.24, -1.92, -0.02], [-0.23, 0.03, -1.83]]}, {"site": "O2", "mean": -2.03, "tensor": [[-1.81, 0.19, -0.02], [0.21, -2.09, -0.17], [-0.05, -0.19, -2.21]]}]}, "structure": {"cell": {"a": 5.78, "c": 8.155}, "sites": [["Ni", "4a", 0, 0.2463, 0], ["Al", "4c", 0.2511, 0.2511, 0.375], ["Cr", "4b", 0.5, 0.2475, 0], ["O", "8d", 0.0047, 0.2588, 0.7469], ["O", "8d", 0.258, 0.4971, 0.9945]], "relaxed_in": "r²SCAN+U (U = 2.4 eV on Ni and 1 eV on Cr)", "starting_structure": "a calculated one from the Open Quantum Materials Database"}, "ground_state": {"method": "r²SCAN+U", "program": "dft", "energy_above_hull_meV_per_atom": 0, "magnetic_order": "antiferromagnetic"}, "notes_on_the_results": {"notes": ["The remaining notes are on the crystal's structure and ground state.", "In rougher runs, whose k-points may differ, another magnetic order lies only 1.7 meV per Ni or Cr atom above the one that is given, and has a gap in r²SCAN+U that is about 0.3 eV narrower."]}, "run_times": {"this_property": ["HSE06 single point (56 atoms, 4 k-points, spin-polarised): 30 s on 16 vCPUs (AMD EPYC).", "HSE06 DFPT permittivity and Born charges with their ground state (56 atoms, 4 k-points, further k-points of its own for the field's response, spin-polarised): 4.2 min on 32 vCPUs (AMD EPYC).", "Together these used 2.4 vCPU-hours."]}}